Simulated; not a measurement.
{"material": "amorphous Dy₀.₉Ta₀.₁O₀.₉₇N₀.₄₂ on GaN", "family": "amorphous insulators on GaN and silicon carbide", "design": {"channel": "GaN", "host": "Dy", "guest": "Ta", "share": 0.1, "nitrogen": 0.3}, "what": "one cell of amorphous Dy₀.₉Ta₀.₁O₀.₉₇N₀.₄₂", "formula": "Dy37Ta4N17O40", "method": "Quenched from the melt with the learned potential PET-MAD, which also gave the vibrations, and relaxed with its cell in r²SCAN (our DFT code). The gap with vibrations is from one snapshot, so its difference from the gap at rest is noisy. A gap is at Γ. It passes over one filled level for every 20 anions, and up to as many empty ones that are spread over fewer than ten atoms. The optical permittivity is from r²SCAN in VASP.", "check_against_measurements": {"summary": "Barriers for holes were compared with 18 photoemission values from three groups, mostly of simple oxides on GaN. A change of insulator within one group's values was 0.63 eV off, against 1.03 eV for predicting no change, but among the metal oxides alone it was hardly better than predicting no change. Barriers for electrons failed the same check (1.6 eV off, no better than no change), and oxynitrides, the interface's own dipole and the other properties are unchecked.", "properties": {"barrier for holes": {"bar": "missed, with an error in a change of 0.63 eV, where 0.5 was allowed and predicting no change gives 1.03", "least_change_taken_as_resolved": "0.65 eV"}}, "failed": {"barrier for electrons": "an error in a change of 1.63 eV, against a bar of 0.50 and 1.60 for predicting no change"}}, "known_limit": "Against 12 measured cases on GaN and SiC, ten of this method's conduction edges were within about 0.8 eV, as often high as low. MgO's was about 3 eV too low, and that of an oxide of Al and Ti 1.5 eV too high. So a change in the barrier for electrons between insulators was no better than predicting none. Where our DFT code holds a lanthanide's 4f shell in the core, it uses pslibrary's PAW files with an added f projector. That projector was set by agreement with VASP, so a repeat in VASP isn't wholly independent.", "caveats": ["The learned potential treated Dy as Y. DFT has Dy with its 4f shell in the core, so the edges leave out any 4f levels.", "By our own rule, a cell is partly crystallised if its cations' strongest Bragg peak is over half a perfect crystal's. Glassy ones have 0.15 to 0.4 of it, and some lie between.", "The hybrid's gaps of these glasses can miss those of real films by about 2 eV either way. Silica's is 9.9 eV against a measured 8.9 (Afanas'ev and Stesmans, 2000), and MgO's barriers on GaN are 2.3 eV for holes and 0.1 for electrons, against a measured 1.2 and 2.8 (Supardan and colleagues, 2019)."], "quench_ps": 13.8, "partly_crystallised": false, "density_g_cm3": 8.389, "optical_permittivity_zz": 4.665, "gap_ev": {"r2scan": 2.869, "hse06": 3.603, "dielectric_dependent_pbe0": 4.054, "dielectric_dependent_pbe0_with_vibrations": 3.937}, "cations": {"Dy": {"anions_around": 5.865, "median_bond_angstrom": 2.297}, "Ta": {"anions_around": 5.25, "median_bond_angstrom": 1.995}}, "largest_force_left_ev_angstrom": 0.049, "structure_from_learned_potential": {"lattice_angstrom": [[11.548, 0.0, 0.0], [0.0, 11.548, 0.0], [0.0, 0.0, 11.548]], "sites_fractional": [["O", 0.0033, 0.4691, 0.548], ["Dy", 0.6086, 0.8697, 0.6895], ["N", 0.3575, 0.3596, 0.2632], ["O", 0.3349, 0.6204, 0.0932], ["Dy", 0.8676, 0.5804, 0.4516], ["Dy", 0.044, 0.7606, 0.7157], ["N", 0.5699, 0.4812, 0.3197], ["Dy", 0.1524, 0.5935, 0.4716], ["O", 0.1182, 0.9135, 0.8196], ["O", 0.2835, 0.9212, 0.1466], ["Dy", 0.9687, 0.0775, 0.288], ["O", 0.0656, 0.6905, 0.1023], ["Ta", 0.6676, 0.8207, 0.9573], ["O", 0.0587, 0.9519, 0.397], ["N", 0.2179, 0.726, 0.6165], ["Dy", 0.6631, 0.0728, 0.1683], ["Dy", 0.5022, 0.0794, 0.9185], ["Dy", 0.0075, 0.3183, 0.4222], ["N", 0.5834, 0.4616, 0.0476], ["Dy", 0.1877, 0.3036, 0.2011], ["O", 0.426, 0.9293, 0.6237], ["O", 0.18, 0.1757, 0.0575], ["Dy", 0.6731, 0.5947, 0.1636], ["Dy", 0.3719, 0.5605, 0.2732], ["N", 0.3222, 0.7075, 0.8682], ["O", 0.8852, 0.1708, 0.4437], ["O", 0.3838, 0.1563, 0.4618], ["O", 0.2974, 0.931, 0.3888], ["N", 0.7204, 0.7652, 0.8127], ["Dy", 0.177, 0.5891, 0.9654], ["Dy", 0.3827, 0.0576, 0.2571], ["N", 0.4925, 0.1346, 0.105], ["Dy", 0.3867, 0.8076, 0.0254], ["N", 0.692, 0.9859, 0.9922], ["N", 0.6922, 0.248, 0.2507], ["N", 0.9879, 0.6983, 0.3469], ["O", 0.134, 0.4542, 0.3358], ["O", 0.7285, 0.9217, 0.531], ["O", 0.5532, 0.7149, 0.0357], ["Dy", 0.3075, 0.8673, 0.7682], ["Dy", 0.7388, 0.4059, 0.954], ["Dy", 0.156, 0.9985, 0.0097], ["Dy", 0.5212, 0.325, 0.1694], ["N", 0.7231, 0.6791, 0.3571], ["O", 0.0335, 0.9463, 0.1553], ["N", 0.5539, 0.7073, 0.5765], ["Dy", 0.4548, 0.5549, 0.9456], ["O", 0.327, 0.9877, 0.9176], ["Dy", 0.5938, 0.3337, 0.7262], ["Dy", 0.2522, 0.2988, 0.7751], ["N", 0.8285, 0.2486, 0.0293], ["O", 0.6486, 0.0545, 0.7249], ["O", 0.5295, 0.5123, 0.7612], ["O", 0.7688, 0.7482, 0.0763], ["O", 0.6393, 0.2334, 0.566], ["O", 0.0703, 0.3271, 0.8254], ["O", 0.2471, 0.4046, 0.6264], ["Dy", 0.0238, 0.2637, 0.9956], ["Dy", 0.6903, 0.6088, 0.7003], ["O", 0.0483, 0.6017, 0.8177], ["O", 0.8993, 0.1585, 0.7286], ["O", 0.6456, 0.248, 0.8761], ["Dy", 0.1649, 0.8383, 0.2745], ["O", 0.3052, 0.4602, 0.8616], ["O", 0.3592, 0.5434, 0.4818], ["Dy", 0.3709, 0.7787, 0.484], ["O", 0.8187, 0.9347, 0.2947], ["Dy", 0.6861, 0.3444, 0.4162], ["Dy", 0.1942, 0.054, 0.4916], ["O", 0.9942, 0.0806, 0.9149], ["Ta", 0.5917, 0.6082, 0.4318], ["O", 0.8982, 0.6967, 0.602], ["O", 0.549, 0.9896, 0.2966], ["O", 0.251, 0.6926, 0.3461], ["Dy", 0.7878, 0.1165, 0.8872], ["N", 0.16, 0.2017, 0.382], ["Dy", 0.0145, 0.5361, 0.1987], ["N", 0.9861, 0.2661, 0.2157], ["Dy", 0.794, 0.0941, 0.5878], ["O", 0.518, 0.8802, 0.8746], ["O", 0.7821, 0.4499, 0.7701], ["O", 0.4918, 0.7197, 0.3389], ["O", 0.435, 0.2175, 0.7445], ["N", 0.9742, 0.9517, 0.6335], ["Dy", 0.4901, 0.1075, 0.6016], ["Dy", 0.9141, 0.7994, 0.1773], ["Dy", 0.3114, 0.3323, 0.4472], ["Dy", 0.9738, 0.4551, 0.7328], ["O", 0.8524, 0.4149, 0.3528], ["Dy", 0.9142, 0.8501, 0.4726], ["Ta", 0.8321, 0.3223, 0.184], ["O", 0.1149, 0.4346, 0.0703], ["O", 0.1692, 0.1233, 0.6813], ["Ta", 0.035, 0.0521, 0.746], ["Dy", 0.3417, 0.5689, 0.6882], ["O", 0.6954, 0.5048, 0.5343], ["Dy", 0.6506, 0.8591, 0.3724], ["N", 0.8334, 0.4819, 0.1199]]}, "structure_after_r2scan": {"lattice_angstrom": [[11.577, -0.289, 0.296], [-0.289, 11.358, -0.211], [0.296, -0.211, 11.481]], "sites_fractional": [["O", 0.0049, 0.4663, 0.5464], ["Dy", 0.5962, 0.8712, 0.7066], ["N", 0.3601, 0.3806, 0.2376], ["O", 0.3266, 0.6311, 0.0792], ["Dy", 0.8582, 0.5616, 0.4431], ["Dy", 0.0301, 0.7542, 0.7067], ["N", 0.5663, 0.4705, 0.3258], ["Dy", 0.1742, 0.5688, 0.4889], ["O", 0.106, 0.9069, 0.8179], ["O", 0.2707, 0.9233, 0.1456], ["Dy", 0.9421, 0.0606, 0.2732], ["O", 0.0746, 0.6963, 0.0977], ["Ta", 0.6757, 0.8237, 0.9673], ["O", 0.0306, 0.9362, 0.3771], ["N", 0.2097, 0.7322, 0.6117], ["Dy", 0.6381, 0.0569, 0.1795], ["Dy", 0.4908, 0.0943, 0.9109], ["Dy", 0.0168, 0.3115, 0.4147], ["N", 0.5845, 0.474, 0.0574], ["Dy", 0.195, 0.3042, 0.1916], ["O", 0.4281, 0.932, 0.6192], ["O", 0.1882, 0.1784, 0.041], ["Dy", 0.6728, 0.5964, 0.186], ["Dy", 0.3767, 0.578, 0.2539], ["N", 0.3382, 0.7167, 0.848], ["O", 0.9399, 0.1377, 0.4607], ["O", 0.4745, 0.2259, 0.4488], ["O", 0.2672, 0.9383, 0.399], ["N", 0.7197, 0.776, 0.8124], ["Dy", 0.1815, 0.5879, 0.9497], ["Dy", 0.3584, 0.0582, 0.2631], ["N", 0.484, 0.1238, 0.1074], ["Dy", 0.3865, 0.8238, 0.0123], ["N", 0.7321, 0.9776, 0.0198], ["N", 0.6959, 0.2338, 0.2435], ["N", 0.9704, 0.6932, 0.3338], ["O", 0.133, 0.4528, 0.3293], ["O", 0.7145, 0.9233, 0.5417], ["O", 0.5455, 0.7309, 0.0474], ["Dy", 0.2905, 0.8703, 0.7526], ["Dy", 0.7491, 0.426, 0.9664], ["Dy", 0.1507, 0.9968, 0.0058], ["Dy", 0.5257, 0.3232, 0.1654], ["N", 0.7145, 0.681, 0.3839], ["O", 0.0235, 0.9407, 0.1456], ["N", 0.5396, 0.6943, 0.6008], ["Dy", 0.4633, 0.5603, 0.9512], ["O", 0.3237, 0.9854, 0.9075], ["Dy", 0.6135, 0.3337, 0.7364], ["Dy", 0.2595, 0.3086, 0.7524], ["N", 0.843, 0.2752, 0.0216], ["O", 0.6404, 0.0644, 0.7409], ["O", 0.5422, 0.5095, 0.7719], ["O", 0.7687, 0.7234, 0.0613], ["O", 0.6728, 0.2257, 0.5775], ["O", 0.0817, 0.331, 0.8157], ["O", 0.2535, 0.4185, 0.6067], ["Dy", 0.0358, 0.2676, 0.9882], ["Dy", 0.7027, 0.6135, 0.699], ["O", 0.042, 0.6005, 0.8142], ["O", 0.9021, 0.1564, 0.7401], ["O", 0.6437, 0.2591, 0.8983], ["Dy", 0.1479, 0.823, 0.2686], ["O", 0.3128, 0.4665, 0.8527], ["O", 0.3766, 0.5563, 0.4696], ["Dy", 0.3561, 0.794, 0.473], ["O", 0.7985, 0.9223, 0.2898], ["Dy", 0.6557, 0.3267, 0.4178], ["Dy", 0.1363, 0.0516, 0.4851], ["O", 0.9921, 0.0791, 0.9201], ["Ta", 0.5741, 0.5985, 0.4492], ["O", 0.8799, 0.6822, 0.6005], ["O", 0.5188, 0.9843, 0.3209], ["O", 0.2446, 0.6886, 0.3447], ["Dy", 0.7868, 0.1244, 0.9026], ["N", 0.2005, 0.198, 0.3693], ["Dy", 0.0287, 0.5424, 0.2012], ["N", 0.9858, 0.2554, 0.2168], ["Dy", 0.8034, 0.0914, 0.597], ["O", 0.5349, 0.9036, 0.8998], ["O", 0.7845, 0.4521, 0.7748], ["O", 0.4957, 0.7193, 0.3429], ["O", 0.4403, 0.2208, 0.7378], ["N", 0.9704, 0.9442, 0.6315], ["Dy", 0.5043, 0.1121, 0.591], ["Dy", 0.9078, 0.7865, 0.1636], ["Dy", 0.3411, 0.3444, 0.4274], ["Dy", 0.9737, 0.4442, 0.7308], ["O", 0.8462, 0.3789, 0.3751], ["Dy", 0.89, 0.8329, 0.4677], ["Ta", 0.8376, 0.3212, 0.1902], ["O", 0.1213, 0.4363, 0.0622], ["O", 0.1651, 0.1186, 0.6767], ["Ta", 0.0306, 0.0459, 0.7503], ["Dy", 0.3766, 0.5862, 0.6907], ["O", 0.6751, 0.4923, 0.539], ["Dy", 0.6361, 0.8593, 0.3824], ["N", 0.8351, 0.4914, 0.1559]]}, "run_times": ["r²SCAN and HSE06 on the channel's crystal in our DFT code (4 atoms): 11 s on 16 vCPUs (Intel Xeon).", "melt, quench and vibrations of the glass with PET-MAD, 6 runs (98 atoms): 1,580 to 2,292 s each on 4 vCPUs (AMD EPYC).", "r²SCAN relaxation of the glass in our DFT code, 6 runs (98 atoms): 202 to 659 s each on 16 vCPUs (AMD EPYC, Intel Xeon).", "levels of the glass in our DFT code, once with HSE06 and twice with dielectric-dependent PBE0, 6 runs (98 atoms): 335 to 746 s each on 16 vCPUs (AMD EPYC, Intel Xeon).", "melt and quench of the insulator on the channel with PET-MAD, 10 runs (283 atoms): 900 to 1,745 s each on 16 vCPUs (AMD EPYC, Intel Xeon).", "r²SCAN relaxation of the stack in our DFT code, 10 runs (373 atoms): 430 to 2,087 s each on 16 vCPUs (AMD EPYC, Intel Xeon)."]}